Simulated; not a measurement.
{"formula": "Pd8Pt2Cu", "space_group": "C2/m", "property": "magnetic ground state among collinear orders", "method": {"name": "r²SCAN", "program": "dft", "known_error": "On metals with no moment on V to Ni or in an f shell in our tests, it told rightly whether a magnet has a net moment or is an antiferromagnet in 4 of 7, gave moments to 7 of 18 that have no magnetic order, and made weak magnets' moments several times too large. Its competing phases and elements may have used any of our builds. Put on one zero, their energies agreed within 0.13 meV per atom in nine of ten, but about one magnetic run in fifty ended in another state."}, "notes": ["The moments are spins alone, and a site's is that within a sphere whose radius is about 0.4 of its atom's shortest bond.", "A label such as Pd1 counts that element's sites, in the structure's order.", "The values with spin–orbit coupling rest on a further run, with no atom moved and the spins started along c. All the others leave it out."], "caution": "Some of these results are doubtful; see the notes after them.", "values": {"magnetic_order": "ferromagnetic", "kind_of_order_is_decided_in_this_method": false, "net_moment_μB_per_formula_unit": 2.43, "magnetisation_T": 0.17, "site_moments_μB": {"Pd1": 0.28, "Pd2": 0.21, "Pd3": 0.25, "Pd4": 0.25, "Pt": 0.26, "Cu": 0.03}, "spin_polarisation_at_fermi_level_percent": -30, "with_spin_orbit": {"sizes_of_spin_moments_μB": {"Pd": 0.0, "Pt": 0.0}, "net_spin_moment_μB_per_formula_unit": 0.0}, "without_it_on_the_same_k_points": {"sizes_of_spin_moments_μB": {"Pd": 0.24, "Pt": 0.26}, "net_spin_moment_μB_per_formula_unit": 2.36}, "list_of_orders": [{"order": "parallel spins", "energy_meV_per_magnetic_atom": 0}, {"order": "no moments", "energy_meV_per_magnetic_atom": 1.2}]}, "structure": {"cell": {"a": 14.025, "b": 3.895, "c": 6.133, "beta": 105.08}, "sites": [["Pd", "4i", 0.0894, 0, 0.4465], ["Pd", "4i", 0.18, 0, 0.9088], ["Pd", "4i", 0.3659, 0, 0.8236], ["Pd", "4i", 0.4559, 0, 0.2691], ["Pt", "4i", 0.2745, 0, 0.3664], ["Cu", "2a", 0, 0, 0]], "relaxed_in": "r²SCAN", "starting_structure": "a calculated one from the Alexandria database"}, "ground_state": {"method": "r²SCAN", "program": "dft", "energy_above_hull_meV_per_atom": 16}, "notes_on_the_results": {"notes": ["By their coarse meshes of k-points, the list's energies can be several meV off.", "The polarisation is averaged over about 0.1 eV, and is negative since it favours the minority spin.", "The magnetic order is undecided, since the lowest states are too close to rank with confidence. One of them has no moments, and the values are for another. DFT often gives a metal weak moments that the real one lacks, so this one's may not be real.", "This is the lowest state found from ten collinear starts. The list's distances and energies, per Pd or Pt atom, are from rougher runs with fewer k-points, on the structure relaxed from parallel spins. With the two compared states relaxed and with the full k-points, the best other state lies 1.3 meV per Pd or Pt atom higher.", "Its states at the Fermi level have no value with spin–orbit coupling, since the ground state and the further runs with it and without it don't all have the same net moment, which may or may not be the coupling's doing.", "The moments vanish in a run with spin–orbit coupling, so the magnetic order that is given may exist only without it."]}}